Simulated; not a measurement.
{"formula": "Y3Sc2Al3", "space_group": "Immm", "property": "magnetic ground state among collinear orders", "method": {"name": "r²SCAN", "program": "dft", "known_error": "On metals with no moment on V to Ni or in an f shell in our tests, it told rightly whether a magnet has a net moment or is an antiferromagnet in 4 of 7, gave moments to 7 of 18 that have no magnetic order, and made weak magnets' moments several times too large. Its competing phases and elements may have used any of our builds. Put on one zero, their energies agreed within 0.13 meV per atom in nine of ten, but about one magnetic run in fifty ended in another state."}, "structure": {"cell": {"a": 3.564, "b": 5.122, "c": 20.924}, "sites": [["Y", "2a", 0, 0, 0], ["Y", "4j", 0.5, 0, 0.3772], ["Sc", "4i", 0, 0, 0.2349], ["Al", "2c", 0.5, 0.5, 0], ["Al", "4j", 0.5, 0, 0.1253]], "relaxed_in": "r²SCAN", "starting_structure": "a calculated one from the Alexandria database"}, "values": {"magnetic_order": "none", "kind_of_order_is_decided_in_this_method": true, "net_moment_μB_per_formula_unit": 0.0}, "ground_state": {"method": "r²SCAN", "program": "dft", "energy_above_hull_meV_per_atom": 39}, "notes_on_the_results": {"notes": ["No lower state came from starting with parallel or opposed spins."]}}